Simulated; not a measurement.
{"formula": "CsNbSeS2", "space_group": "P-1", "property": "band gap", "method": {"name": "HSE06, without phonons or spin–orbit coupling", "program": "dft", "known_error": "In our one test on a magnet of a 4d or 5d metal HSE06's gap was about 2 eV wider than the measured one, and in 44 magnetic insulators of 3d metals it missed by 0.7 eV on average."}, "notes": ["Whether the gap is direct is judged in the zone of the magnetic cell, which is twice as large as the crystal's primitive cell and folds its bands.", "An atomic sphere holds only a third to three quarters of a 4d or 5d ion's spin."], "caution": "Some of these results are doubtful; see the notes after them.", "values": {"band_gap_eV": 0.3, "gap_type": "indirect", "least_direct_gap_eV": 0.8, "sizes_of_the_largest_moments_within_atomic_spheres_μB": {"Nb": 0.52}}, "structure": {"cell": {"a": 6.149, "b": 7.529, "c": 8.285, "alpha": 122.97, "beta": 94.58, "gamma": 105.26}, "sites": [["Cs", "2i", 0.2881, 0.2926, 0.1292], ["Nb", "2i", 0.2286, 0.9435, 0.5055], ["Se", "2i", 0.1804, 0.6695, 0.6036], ["S", "2i", 0.1696, 0.2847, 0.7074], ["S", "2i", 0.3857, 0.8935, 0.2429]], "relaxed_in": "r²SCAN+rVV10", "starting_structure": "a calculated one from the Open Quantum Materials Database"}, "ground_state": {"method": "r²SCAN+rVV10", "program": "dft", "energy_above_hull_meV_per_atom": 83, "band_gap_eV": 0.0, "magnetic_order": "antiferromagnetic"}, "notes_on_the_results": {"notes": ["HSE06's result is from a start with a U on the d or f orbitals (but none in the result), which ends 2 meV per atom below the usual start, with no atom moved.", "HSE06 can hold up moments and open a false gap in a compound of a 4d or 5d metal that is really a metal, as many ruthenates and molybdates are.", "The remaining notes are on the crystal's structure and ground state.", "The crystal's relaxation moved far from the starting structure.", "DFT often gives a metal weak moments that the real one lacks, so this one's may not be real."]}, "run_times": {"this_property": ["HSE06 single point with band energies, 3 runs (20 atoms, 24 k-points, bands at 7 k-points, spin-polarised): 63 to 68 s each on 32 vCPUs (Intel Xeon), summing to 3.3 min.", "PBEsol+U single point (20 atoms, 6 k-points, spin-polarised): 21 s on 4 vCPUs (Intel Xeon).", "HSE06 single point (20 atoms, 24 k-points, spin-polarised): 41 s on 32 vCPUs (Intel Xeon).", "Together these used 2.1 vCPU-hours."]}}